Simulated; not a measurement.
{"formula": "BaLu2PdO5", "space_group": "P4/mbm", "property": "relaxed structure and formation energy", "method": {"name": "r²SCAN", "program": "dft", "known_error": "On oxides and halides in our tests, it missed measured formation enthalpies by 0.07 eV per atom and volumes by 1% on average. Its competing phases and elements may have used any of our builds. Put on one zero, their energies agreed within 0.13 meV per atom in nine of ten, but about one magnetic run in fifty ended in another state."}, "notes": ["A learned potential took the relaxation's first steps, and DFT finished it. No distortion of lower symmetry was looked for, except any that an order of spins or orbitals brings, so the crystal may be unstable against one.", "The hull is built from a list of measured and predicted phases of these elements, in the same method. Most of those were relaxed by a learned potential and then loosely by DFT, which in a few left the potential's cell as it was.", "In our tests the cohesive energies of 22 transition metals missed by 0.4 eV per atom on average, and a compound carries its elements' errors in proportion.", "A label such as O1 counts that element's sites, in the structure's order.", "Our list of phases has no other structure of this formula, so none was compared.", "In our tests on compounds of Rh, Ir, Pd, Pt or Au with oxygen or a halogen, the gap in r²SCAN was typically 30 to 50% narrower than HSE06's, which may itself be too wide."], "values": {"formation_energy_eV_per_atom": -2.918, "energy_above_hull_meV_per_atom": 37, "cohesive_energy_eV_per_atom": 6.14, "band_gap_eV": 2.32, "gap_is_direct": false, "least_direct_gap_eV": 2.46, "density_g_per_cm3": 9.32, "volume_Å3_per_atom": 13.33, "magnetic_order": "none", "dimensions_of_bonding": 3, "is_polar": false, "nearest_neighbours_Å": {"Pd–O": 2.0, "Lu–O": 2.18, "Ba–O": 2.91}, "neighbours": {"Ba": "10 O (8 at 2.91 and 2 at 2.92 Å)", "Lu": "8 O (2 at 2.18, 2 at 2.37 and 4 at 2.45 Å)", "Pd": "4 O at 2.00 Å [PdO₄ square, angles 80 to 100°]", "O1": "4 Lu at 2.37 Å and 2 Ba at 2.92 Å", "O2": "1 Pd at 2.00 Å, 3 Lu (1 at 2.18 and 2 at 2.45 Å) and 2 Ba at 2.91 Å"}, "shortest_distances_of_other_pairs_Å": {"Lu–Lu": 3.14, "Ba–Pd": 3.21, "Lu–Pd": 3.31, "Ba–Lu": 3.76}, "lowest_mixture_of_other_formulas": [{"formula": "Lu2O3", "space_group": "Ia-3", "share_of_atoms": 0.556, "formation_energy_eV_per_atom": -3.86, "structure_is_from": "the Materials Project"}, {"formula": "BaPdO2", "space_group": "Pnma", "share_of_atoms": 0.444, "formation_energy_eV_per_atom": -1.825, "structure_is_from": "our own calculations"}], "energy_above_that_mixture_meV_per_atom": 37}, "structure": {"cell": {"a": 6.411, "c": 5.838}, "sites": [["Ba", "2a", 0, 0, 0], ["Lu", "4h", 0.1732, 0.6732, 0.5], ["Pd", "2d", 0, 0.5, 0], ["O", "2b", 0, 0, 0.5], ["O", "8k", 0.3591, 0.8591, 0.2629]], "relaxed_in": "r²SCAN", "before_relaxation": {"source": "a guess, made by putting other elements into another crystal's structure, and relaxing or resizing it with learned potentials", "space_group": "P4/mbm", "cell": {"a": 6.413, "c": 5.811}, "sites": [["Ba", "2a", 0, 0, 0], ["Lu", "4h", 0.1718, 0.6718, 0.5], ["Pd", "2d", 0, 0.5, 0], ["O", "2b", 0, 0, 0.5], ["O", "8k", 0.359, 0.859, 0.2641]]}}, "notes_on_the_results": {"notes": ["Through its 10 O, Ba shares faces with 8 Lu, edges with 4 Ba and 4 Pd, and corners with 2 Ba and 8 Lu. Through its 8 O, Lu shares faces with 4 Ba and 5 Lu, edges with 2 Pd, and corners with 4 Ba, 2 Lu and 2 Pd. Through its 4 O, Pd shares edges with 4 Ba and 4 Lu, and corners with 4 Lu.", "The formation energy is relative to bcc Ba, hcp Lu (ferromagnetic in r²SCAN, unlike the real metal; the moments lower that metal by about 25 meV per Lu atom), fcc Pd (ferromagnetic in r²SCAN, unlike the real metal; the moments lower that metal by about 10 meV per Pd atom) and O₂ molecules.", "The relaxed crystal is itself among the listed phases, one built by analogy with a form of BaGd₂PdO₅.", "No moments survive from a start with parallel spins.", "The band gap is indirect, from Z to a point near k = (0.3, 0.3, 0.5). The least direct gap lies at a point near k = (0.17, 0.17, 0.43). Here k is in the reciprocal axes of the conventional cell."]}, "run_times": {"relaxation_and_ground_state": ["The learned potential PET-MAD, first guess at the structure, which DFT may not use (18 atoms): 12 s on 4 vCPUs (AMD EPYC).", "r²SCAN single point, 2 runs (18 atoms): 21 s (36 k-points, spin-polarised) and 25 s (160 k-points) on 4 vCPUs (Intel Xeon).", "r²SCAN relaxation (18 atoms, 36 k-points, 5 steps): 19 s on 4 vCPUs (Intel Xeon).", "r²SCAN single point with band energies (18 atoms, 36 k-points, bands at 55 k-points): 11 s on 16 vCPUs (Intel Xeon).", "r²SCAN single point with band energies (18 atoms, 36 k-points, bands at 34 k-points): 31 s on 4 vCPUs (Intel Xeon).", "Together these used 10 vCPU-minutes."]}}